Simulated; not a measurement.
{"formula": "BaCu2(PO4)2", "space_group": "P-1", "property": "refractive index and optical absorption", "method": {"name": "r²SCAN by independent particles, moved to HSE06's gap, without excitons, local fields, phonons or spin–orbit coupling", "program": "dft", "known_error": "We have no test on magnets, and in our tests on 54 other crystals with direct gaps over 1.2 eV, it missed the refractive index measured below the gap by 3% on average."}, "notes": ["The onsets share the error of HSE06's gap. In our tests on nine magnetic oxides of copper, HSE06's gap was always wider than the measured one, by 1.4 eV on average.", "Coordinates of k are in the reciprocal axes of the conventional cell.", "The remaining notes are on the crystal's structure and ground state.", "r²SCAN can choose the wrong magnetic order, or give one to a crystal that really has none."], "caution": "Some of these results are doubtful; see the notes after them.", "structure": {"cell": {"a": 9.228, "b": 9.326, "c": 10.51, "alpha": 107.01, "beta": 101.34, "gamma": 115.26}, "sites": [["Ba", "2i", 0.2269, 0.2547, 0.0271], ["Ba", "2i", 0.2595, 0.2578, 0.5024], ["Cu", "2i", 0.0137, 0.6611, 0.3051], ["Cu", "2i", 0.1434, 0.7984, 0.8128], ["Cu", "2i", 0.4204, 0.7473, 0.209], ["Cu", "2i", 0.4689, 0.8122, 0.6973], ["P", "2i", 0.21, 0.924, 0.1422], ["P", "2i", 0.2115, 0.9282, 0.6301], ["P", "2i", 0.2903, 0.555, 0.3652], ["P", "2i", 0.3016, 0.5801, 0.8734], ["O", "2i", 0.0681, 0.7918, 0.1678], ["O", "2i", 0.0606, 0.8456, 0.4885], ["O", "2i", 0.1317, 0.9146, 0.9931], ["O", "2i", 0.1459, 0.3643, 0.3014], ["O", "2i", 0.1415, 0.603, 0.84], ["O", "2i", 0.159, 0.9909, 0.7572], ["O", "2i", 0.2258, 0.392, 0.7576], ["O", "2i", 0.2334, 0.6849, 0.3552], ["O", "2i", 0.2451, 0.7867, 0.6593], ["O", "2i", 0.2878, 0.1171, 0.2514], ["O", "2i", 0.3427, 0.5722, 0.0197], ["O", "2i", 0.3775, 0.914, 0.1603], ["O", "2i", 0.3691, 0.0722, 0.6251], ["O", "2i", 0.4143, 0.572, 0.2802], ["O", "2i", 0.3992, 0.6078, 0.522], ["O", "2i", 0.459, 0.7178, 0.8652]], "relaxed_in": "r²SCAN", "starting_structure": "a calculated one from the Materials Project"}, "values": {"refractive_index_at_long_wavelengths": 1.68, "electronic_permittivity": 2.83, "refractive_index_at_589_nm": 1.71, "refractive_index_at_589_nm_by_polarisation": {"at 32° from a": 1.69, "at 34° from c": 1.7, "at 59° from b": 1.74}, "birefringence_at_long_wavelengths": 0.047, "birefringence_at_589_nm": 0.055, "abbe_number": 32, "onset_of_direct_absorption_at_1_per_μm_eV": 4.0, "onset_above_band_gap_eV": 0.03, "onset_of_direct_absorption_at_10_per_μm_eV": 4.35, "direct_absorption_at_589_nm_per_μm": 0, "efficiency_of_an_ideal_solar_cell_0.5_μm_thick_by_direct_absorption_percent": 0.0}, "ground_state": {"method": "r²SCAN", "program": "dft", "energy_above_hull_meV_per_atom": 18, "magnetic_order": "ferrimagnetic"}, "notes_on_the_results": {"notes": ["Every transition is moved up by 2.56 eV, which makes the least direct gap 3.99 eV, as in HSE06. The band gap in HSE06 is 3.97 eV, and without a phonon or the flip of a spin nothing is absorbed between the two.", "The transition across r²SCAN's least direct gap, at a point near k = (−0.25, 0.48, 0.11), is forbidden or nearly so: its Kane energy 2|p|²/m is under 0.01 eV. No transition at that point up to 3.0 eV higher has a mean Kane energy of 1 eV.", "Some polarisation reaches 1 per μm at 3.99 eV, and at 4.15 eV all of them do, a spread of 0.16 eV. The first polarisation lies at 31° from a and the last at 49° from c, 79° apart.", "Up to 11 eV, the mean ε₂, smoothed, has peaks of 1.5 at 4.6 eV, 1.0 at 6.1 eV and 0.75 at 7.3 eV.", "The shift exceeds the gap that it corrects, so the strength of the absorption near the edge is uncertain. Where that absorption is strong, the index is uncertain too, even at long wavelengths. In a magnet one shift for all transitions is crude, and those within an ion's own shell, which colour many such crystals, are missing.", "The remaining notes are on the crystal's structure and ground state.", "Its opposed Cu moments are equal, as in an antiferromagnet, and it counts as ferrimagnetic only because no symmetry relates their sites.", "Without a U, the gap in r²SCAN of a compound with moments on an open d shell can be several times too narrow."]}, "run_times": {"this_property": ["HSE06 single point with band energies (52 atoms, 12 k-points, bands at 7 k-points, spin-polarised): 1.9 min on 32 vCPUs (AMD EPYC).", "r²SCAN single point with independent-particle optics, 2 runs (52 atoms, 4×4×4 k-mesh, spin-polarised): 4.0 min (1 k-point for the optics, 86 empty bands) and 44 min (175 empty bands) on 16 vCPUs (AMD EPYC).", "Together these used 14 vCPU-hours."]}}